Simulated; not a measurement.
{"formula": "VNi9Sn2", "space_group": "P4/mmm", "property": "relaxed structure and formation energy", "method": {"name": "r²SCAN", "program": "dft", "known_error": "On alloys and other crystals with few anions or none in our tests, it missed measured formation enthalpies by 0.05 eV per atom and volumes by 1.5% on average. Its competing phases and elements may have used any of our builds. Put on one zero, their energies agreed within 0.13 meV per atom in nine of ten, but about one magnetic run in fifty ended in another state."}, "notes": ["A learned potential took the relaxation's first steps, and DFT finished it. No distortion of lower symmetry was looked for, except any that an order of spins or orbitals brings, so the crystal may be unstable against one.", "The values with spin–orbit coupling rest on a further run, with no atom moved. All the others leave it out.", "The hull is built from a list of measured and predicted phases of these elements, in the same method. Most of those were relaxed by a learned potential and then loosely by DFT, which in a few left the potential's cell as it was.", "In our tests the cohesive energies of 22 transition metals missed by 0.4 eV per atom on average, and a compound carries its elements' errors in proportion.", "The states at the Fermi level are averaged over about 0.1 eV.", "A label such as Ni1 counts that element's sites, in the structure's order.", "The formation energy is relative to bcc V, ferromagnetic fcc Ni and grey Sn.", "Our list of phases has no other structure of this formula, so none was compared.", "r²SCAN puts grey tin, the reference for Sn, about 0.1 eV per atom too far below white tin, the metal (against the real difference in Mehl et al., arXiv:2010.07168). So a metal's formation energy can be about 0.1 eV too high for each Sn atom, as our fit to measured intermetallics also finds, with a wide scatter. That changes its energy above the hull only where elemental Sn is a competing phase."], "values": {"formation_energy_eV_per_atom": -0.158, "energy_above_hull_meV_per_atom": 6, "cohesive_energy_eV_per_atom": 4.58, "band_gap_eV": 0.0, "states_at_fermi_level_per_eV_per_atom": 0.39, "unenhanced_sommerfeld_coefficient_mJ_per_K2_per_mol_of_atoms": 0.92, "density_g_per_cm3": 9.44, "volume_Å3_per_atom": 11.97, "magnetic_order": "none", "formation_energy_with_spin_orbit_eV_per_atom": -0.158, "band_gap_with_spin_orbit_eV": 0.0, "states_at_fermi_level_with_spin_orbit_per_eV_per_atom": 0.39, "dimensions_of_bonding": 3, "is_polar": false, "nearest_neighbours_Å": {"Ni–Ni": 2.45, "V–Ni": 2.45, "Ni–Sn": 2.58}, "neighbours": {"V": "12 Ni (8 at 2.45 and 4 at 2.58 Å) [cuboctahedron]", "Ni1": "8 Ni at 2.45 Å and 4 V at 2.58 Å [cuboctahedron]", "Ni2": "8 Ni (4 at 2.58 and 4 at 2.61 Å) and 4 Sn at 2.60 Å [cuboctahedron]", "Ni3": "4 Sn at 2.58 Å and 8 Ni (4 at 2.61 and 4 at 2.63 Å) [cuboctahedron]", "Ni4": "2 V at 2.45 Å, 8 Ni (2 at 2.45, 4 at 2.58 and 2 at 2.63 Å) and 2 Sn at 2.64 Å [cuboctahedron]", "Sn": "12 Ni (4 at 2.58, 4 at 2.60 and 4 at 2.64 Å) [cuboctahedron]"}, "shortest_distances_of_other_pairs_Å": {"V–Sn": 3.56, "V–V": 3.64, "Sn–Sn": 3.64}, "lowest_mixture_of_other_formulas": [{"formula": "Ni3Sn2", "space_group": "Pnma", "share_of_atoms": 0.417, "formation_energy_eV_per_atom": -0.215, "structure_is_from": "the Materials Project"}, {"formula": "VNi3", "space_group": "I4/mmm", "share_of_atoms": 0.333, "formation_energy_eV_per_atom": -0.223, "structure_is_from": "the Materials Project"}, {"formula": "Ni", "share_of_atoms": 0.25}], "energy_above_that_mixture_meV_per_atom": 6}, "structure": {"cell": {"a": 3.643, "c": 10.827}, "sites": [["V", "1a", 0, 0, 0], ["Ni", "1c", 0.5, 0.5, 0], ["Ni", "2e", 0, 0.5, 0.5], ["Ni", "2h", 0.5, 0.5, 0.3267], ["Ni", "4i", 0, 0.5, 0.1516], ["Sn", "2g", 0, 0, 0.3285]], "relaxed_in": "r²SCAN", "before_relaxation": {"source": "a calculated one, made by putting other elements into a structure from the Materials Project or the Crystallography Open Database and relaxing it with the learned potential PET-OMat", "space_group": "P4/mmm", "cell": {"a": 3.682, "c": 10.929}, "sites": [["V", "1a", 0, 0, 0], ["Ni", "1c", 0.5, 0.5, 0], ["Ni", "2e", 0, 0.5, 0.5], ["Ni", "2h", 0.5, 0.5, 0.3269], ["Ni", "4i", 0, 0.5, 0.1518], ["Sn", "2g", 0, 0, 0.3287]]}}, "notes_on_the_results": {"notes": ["The relaxed crystal is itself among the listed phases, one from Alexandria.", "No lower state came from starting with parallel or opposed spins."]}, "run_times": {"relaxation_and_ground_state": ["The learned potential PET-OMat, first guess at the structure, which DFT may not use (12 atoms): 9 s on 4 vCPUs (AMD EPYC).", "r²SCAN single point, 8 runs (12 atoms): from 11 s (324 k-points, light settings) to 23 s (324 k-points, spin-polarised, light settings) on 4 vCPUs (AMD EPYC), summing to 2.4 min.", "r²SCAN single point, 4 runs (spin-polarised, light settings): from 23 s (12 atoms, 324 k-points) to 49 s (24 atoms, 200 k-points) on 16 vCPUs (AMD EPYC), summing to 2.2 min.", "r²SCAN relaxation (12 atoms, 256 k-points, 5 steps): 10 s on 16 vCPUs (AMD EPYC).", "r²SCAN single point with band energies (12 atoms, 324 k-points, bands at 156 k-points): 13 s on 16 vCPUs (AMD EPYC).", "r²SCAN single point with density of states (12 atoms, 128 k-points, 1,024-point k-mesh for the density of states): 22 s on 4 vCPUs (AMD EPYC).", "r²SCAN+SOC single point with density of states (12 atoms, 128 k-points, 1,024-point k-mesh for the density of states): 23 s on 16 vCPUs (AMD EPYC).", "Together these used 60 vCPU-minutes."]}}